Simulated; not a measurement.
{"formula": "Ca2Au6In3", "space_group": "Cmmm", "property": "orbital make-up of the electronic states", "method": {"name": "r²SCAN, with Löwdin's projections of the states", "program": "our DFT code", "known_error": "In our tests on 61 crystals, our DFT code and VASP agreed within 0.05 eV on a centre and 1 point on a share nine times in ten, but another choice of orbitals often changes a share by 10 to 60% of itself, and typically moves a centre by 0.1 eV, or by 0.3 for an early metal's d and 0.7 for a metal's p."}, "notes": ["Our DFT code projects the states on free atoms' orbitals, made orthogonal by Löwdin's method, and our own script averages over energy, so counts and shares are approximate.", "A shell's centre is the mean energy of the middle 80% of its filled states, over all its element's atoms, and its marks are the means around their 10% and 90% points. Its count includes its share of the bonds, so a formally empty shell has one too.", "Energies are from the Fermi level, and states are counted down to −12 eV, or −17 for In 5s and In 5p. A shell may have gaps between its marks, so its centre is a mean and needn't be a level. Weight in a distant band can pull a mark far out, and the centre too.", "Densities of states are of both spins, and are converged to about 5%, except beside narrow peaks and in dips. Those at the Fermi level are averaged over about 0.1 eV, so beside a steep edge they take in its tail.", "The rest of the states lies in shells that aren't named, such as most elements' outer s, or in no orbital, as between the atoms. Most metals' empty p shells aren't projected on, so their neighbours' counts and shares take in part of that weight.", "The empty d shell of Ca is projected on for the shares, and not for the counts.", "The d shell of Ca is wide enough to take in part of the neighbours' states, so its weight at the Fermi level can be too high.", "These states are calculated without spin–orbit coupling, which would split Au 5d and In 5p."], "structure": {"cell": {"a": 9.431, "b": 13.297, "c": 3.967}, "sites": [["Ca", "4g", 0.1981, 0, 0], ["Au", "4j", 0, 0.1095, 0.5], ["Au", "8q", 0.1971, 0.3445, 0.5], ["In", "2c", 0.5, 0, 0.5], ["In", "4i", 0, 0.2654, 0]], "relaxed_in": "r²SCAN", "starting_structure": "a calculated one from the Alexandria database"}, "values": {"filled_shells": {"Au 5d": {"electrons_per_atom": 9.7, "centre_eV": -4.62, "lower_mark_eV": -5.8, "upper_mark_eV": -3.5}, "In 5s": {"electrons_per_atom": 1.5, "centre_eV": -5.12, "lower_mark_eV": -8.1, "upper_mark_eV": -1.0}, "In 5p": {"electrons_per_atom": 2.1, "centre_eV": -3.28, "lower_mark_eV": -6.7, "upper_mark_eV": -0.4}}, "states_at_the_fermi_level_per_eV_per_atom": 0.37, "mean_states_per_eV_per_atom_in_ranges_from_the_fermi_level": {"−1.5 to 0 eV": 0.33, "−0.3 to 0 eV": 0.4, "0 to 0.3 eV": 0.37, "0 to 1.5 eV": 0.39}, "shares_at_the_fermi_level_percent": {"In 5p": 39, "Ca 3d": 15, "Au 5d": 11, "In 5s": 9, "the rest": 26}, "states_at_the_fermi_level_per_eV_per_atom_of_its_element": {"Ca 3d": 0.31, "Au 5d": 0.072, "In 5s": 0.12, "In 5p": 0.53}}, "ground_state": {"method": "r²SCAN", "program": "our DFT code", "energy_above_hull_meV_per_atom": 109, "magnetic_order": "none"}, "notes_on_the_results": {"notes": ["Within 1.5 eV of the Fermi level the density of states, per eV and atom and averaged over about 0.1 eV, is highest (0.46) at +1.20 eV. Within 1.5 eV of the Fermi level it is lowest (0.25) at −0.70 eV."]}, "run_times": {"this_property": ["Our DFT code, r²SCAN single point with density of states, 2 runs (11 atoms, 225 k-points, 1,377-point k-mesh for the density of states): 55 to 71 s each on 16 vCPUs (Intel Xeon).", "Of these, the runs added for the analysis of the shells (methods run: r²SCAN) used 19 vCPU-minutes.", "Of these, the runs added for the analysis of the Fermi level (methods run: r²SCAN) used 15 vCPU-minutes.", "A calculation may also rest on runs that weren't added for it."]}}